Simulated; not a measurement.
{"formula": "Y4Pt3Cu", "space_group": "Pmm2", "property": "Bader charges", "method": {"name": "r²SCAN, with Bader's analysis of the density", "program": "our DFT code", "known_error": "In our tests on over 100 crystals, our DFT code's and VASP's mean charges of an element differed by 0.01 e in the median, and by about 0.3 e at most, in perchlorates, where our DFT code's match a calculation with all the electrons."}, "notes": ["Sites are numbered by element in the order of the structure's list, and are given only where an element's atoms differ by 0.05 e or more.", "A Bader charge is not an oxidation state: in a salt it's usually smaller, and in an alloy it also counts how the atoms share the space.", "Our own script averages the atoms' charges, and gives any maximum of the density on a bond between two like atoms of a non-metal or metalloid to those atoms.", "Electrons between the atoms, as in an electride, count as an atom's unless the density has a maximum there.", "The values leave out spin–orbit coupling.", "The remaining notes are on the crystal's structure and ground state.", "The crystal lies 9 meV per atom above another structure of this formula, one built by analogy with a form of Tb₄Pt₃Cu, in space group Pm."], "structure": {"cell": {"a": 3.804, "b": 4.423, "c": 10.486}, "sites": [["Y", "1a", 0, 0, 0], ["Y", "1b", 0, 0.5, 0.2787], ["Y", "1c", 0.5, 0, 0.4986], ["Y", "1d", 0.5, 0.5, 0.7736], ["Pt", "1a", 0, 0, 0.7277], ["Pt", "1b", 0, 0.5, 0.55], ["Pt", "1c", 0.5, 0, 0.2123], ["Cu", "1d", 0.5, 0.5, 0.0634]], "relaxed_in": "r²SCAN", "starting_structure": "a calculated one from the Alexandria database"}, "values": {"mean_charges_e": {"Y": 1.7, "Pt": -1.89, "Cu": -1.14}, "charges_of_unlike_sites_e": {"Y1": 1.64, "Y2": 1.7, "Y3": 1.74, "Y4": 1.71, "Pt1": -1.83, "Pt2": -1.81, "Pt3": -2.01}, "mean_basin_volumes_Å3": {"Y": 15.7, "Pt": 30.0, "Cu": 23.6}}, "ground_state": {"method": "r²SCAN", "program": "our DFT code", "energy_above_hull_meV_per_atom": 9, "magnetic_order": "none"}, "run_times": {"this_property": ["Our DFT code, r²SCAN single point with Bader charges (8 atoms, 528 k-points): 36 s on 4 vCPUs (AMD EPYC)."]}}